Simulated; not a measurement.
{"formula": "BiSiTe3", "space_group": "R-3", "property": "electronic permittivity and Born charges", "method": {"name": "HSE06 perturbation theory, with the ions held, on the structure from r²SCAN+rVV10", "program": "dft", "known_error": "In our tests of HSE06 on 19 crystals without moments, the electronic permittivity was typically 2% from the measured one, and at worst 35% too low."}, "notes": ["Those differ slightly, which adds to the error of any difference between the runs, and can by itself fail a check.", "The structure's stability wasn't tested in HSE06.", "The remaining notes are on the crystal's structure and ground state.", "The ground state's two gaps alone don't show whether spin–orbit coupling has inverted the bands.", "Without spin–orbit coupling, the gap in r²SCAN+rVV10 of a compound of Pb, Bi or Po can be far wider than the real one, as it is in PbTe and Bi₂Te₃.", "With spin–orbit coupling a gap in r²SCAN+rVV10 is usually too narrow, unless the bands are inverted, so it needn't be nearer the real one than the gap without."], "caution": "Some of these results are doubtful; see the notes after them.", "values": {"electronic_permittivity": null, "refractive_index": null, "principal_refractive_indices": null, "birefringence": null, "reflectance_below_the_gap": null, "electronic_polarisability_Å3_per_formula_unit": null, "electronic_permittivity_tensor": null, "born_charges_e": null}, "structure": {"cell": {"a": 7.302, "c": 21.84}, "sites": [["Bi", "6c", 0, 0, 0.1671], ["Si", "6c", 0, 0, 0.4471], ["Te", "18f", 0.002, 0.3272, 0.591]], "relaxed_in": "r²SCAN+rVV10", "starting_structure": "a calculated one from the Open Quantum Materials Database"}, "ground_state": {"method": "r²SCAN+rVV10", "program": "dft", "energy_above_hull_meV_per_atom": 0, "magnetic_order": "none"}, "notes_on_the_results": {"notes": ["The numbers that follow are only as calculated, and are too unsure to count as results. The response to a field didn't converge with the k-points of our usual mesh, and a run on a finer one gave no result.", "Electronic permittivity ε∞, with the ions held: 13.52 in the plane of a and b and 7.90 along c, with a mean of 11.65. Well below the gap and above the vibrations, the mean gives a refractive index of 3.413, and the birefringence is 0.866, with the lower index for a field along c.", "Born charges in e, as means over directions: Bi +5.16 (principal values +2.44, +6.52 and +6.52), Si +1.70 (principal values −0.32, +2.70 and +2.70), Te −2.28 (principal values −3.32, −3.13 and −0.41).", "Where the gap without exact exchange is narrow or closed, as it is here, HSE06's electronic permittivity can be far off.", "Spin–orbit coupling more than halves the gap in r²SCAN+rVV10, so these values, which leave it out, may be far off."]}, "run_times": {"this_property": ["HSE06 single point (10 atoms, 25 k-points): 20 s on 16 vCPUs (AMD EPYC).", "HSE06 DFPT permittivity and Born charges with their ground state (10 atoms, 25 k-points): 9.3 min on 32 vCPUs (AMD EPYC).", "r²SCAN DFPT permittivity and Born charges with their ground state (10 atoms, 25 k-points): 60 s on 16 vCPUs (AMD EPYC).", "r²SCAN DFPT permittivity and Born charges with their ground state (10 atoms, 81 k-points, further k-points of its own for the field's response): 1.7 min on 16 vCPUs (AMD EPYC).", "HSE06 DFPT permittivity and Born charges with their ground state, unfinished (10 atoms, 100 k-points): 10 h on 32 vCPUs (AMD EPYC).", "Together these used 326 vCPU-hours."]}}